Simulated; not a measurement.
{"formula": "ZnAl2Br8", "space_group": "C2/m", "property": "orbital make-up of the electronic states", "method": {"name": "r²SCAN+rVV10, with Löwdin's projections of the states", "program": "our DFT code", "known_error": "In our tests on 61 crystals, our DFT code and VASP agreed within 0.05 eV on a centre and 1 point on a share nine times in ten, but another choice of orbitals often changes a share by 10 to 60% of itself, and typically moves a centre by 0.1 eV, or by 0.3 for an early metal's d and 0.7 for a metal's p."}, "notes": ["Our DFT code projects the states on free atoms' orbitals, made orthogonal by Löwdin's method, and our own script averages over energy, so counts and shares are approximate.", "A shell's centre is the mean energy of the middle 80% of its filled states, over all its element's atoms, and its marks are the means around their 10% and 90% points. Its count includes its share of the bonds, so a formally empty shell has one too.", "In our tests against measurement (in arXiv:1505.05245 and arXiv:2007.11150), r²SCAN put the d states of Zn and Cd 1.6 to 3.2 eV too high.", "Energies are from the valence-band top, and states are counted down to −17 eV. A shell may have gaps between its marks, so its centre is a mean and needn't be a level. Weight in a distant band can pull a mark far out, and the centre too.", "The shares of the highest filled and the lowest empty state are means over any states that are degenerate with them. Those within 0.3 eV can differ, since a flatter band nearby can outweigh that state.", "These states are calculated without spin–orbit coupling, which would split Br 4p.", "The remaining notes are on the crystal's structure and ground state.", "The gap of a halide in r²SCAN+rVV10 is typically 25 to 35% too narrow, by our tests."], "caution": "Some of these results are doubtful; see the notes after them.", "values": {"filled_shells": {"Zn 3d": {"electrons_per_atom": 10.0, "centre_eV": -5.78, "lower_mark_eV": -5.9, "upper_mark_eV": -5.3}, "Al 3p": {"electrons_per_atom": 1.6, "centre_eV": null, "lower_mark_eV": null, "upper_mark_eV": -1.7}, "Br 4p": {"electrons_per_atom": 5.4, "centre_eV": -1.57, "lower_mark_eV": -3.8, "upper_mark_eV": -0.3}}, "shares_within_0.3_eV_of_the_valence_band_top_percent": {"Br 4p": 98, "Al 3p": 1, "the rest": 1}, "shares_within_0.3_eV_of_the_conduction_band_bottom_percent": {"Br 4p": 27, "Al 3p": 5, "the rest": 68}, "shares_of_the_highest_filled_state_percent": {"Br 4p": 99, "the rest": 1}, "shares_of_the_lowest_empty_state_percent": {"Br 4p": 24, "Al 3p": 5, "the rest": 72}}, "structure": {"cell": {"a": 13.243, "b": 8.01, "c": 6.235, "beta": 91.68}, "sites": [["Zn", "2a", 0, 0, 0], ["Al", "4i", 0.1758, 0, 0.6233], ["Br", "4i", 0.1716, 0, 0.2517], ["Br", "4i", 0.34, 0, 0.732], ["Br", "8j", 0.0839, 0.2232, 0.764]], "relaxed_in": "r²SCAN+rVV10", "starting_structure": "a calculated one from the Alexandria database"}, "ground_state": {"method": "r²SCAN+rVV10", "program": "our DFT code", "energy_above_hull_meV_per_atom": 21, "magnetic_order": "none"}, "notes_on_the_results": {"notes": ["Part of Al 3p lies far down, among the s bands, which pull its lower mark down to −14.1 eV, and can pull its centre too, which comes out at −6.63 eV, so neither is given as a value.", "The rest of the states lies in shells that aren't named, such as most elements' outer s, or in no orbital, as between the atoms. At the conduction-band bottom it is so large that the named shells are a poor description. Most metals' empty p shells aren't projected on, so their neighbours' counts and shares take in part of that weight.", "The remaining notes are on the crystal's structure and ground state.", "The crystal's relaxation moved far from the starting structure."]}, "run_times": {"this_property": ["Our DFT code, r²SCAN+rVV10 single point with density of states (11 atoms, 4×4×4 k-mesh, 576-point k-mesh for the density of states): 14 s on 16 vCPUs (AMD EPYC)."]}}